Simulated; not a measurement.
{"formula": "ZnSe", "space_group": "R3m", "property": "elastic stiffness", "method": {"name": "r²SCAN, from the stresses under strains of about 1% with the atoms relaxed, at 0 K", "program": "dft", "known_error": "In our tests of r²SCAN on semiconductors and insulators without moments, the bulk modulus was typically 6% from the measured one (167 crystals), and the shear modulus 4%, mostly too high (57)."}, "notes": ["The constants are the independent ones, in Voigt's notation, with x along a and y in the plane of a and b.", "The first three moduli are a polycrystal's, as Hill's means of Reuss's and Voigt's bounds, and they give the sound speeds and the Debye temperature. The hydrostatic bulk modulus is a single crystal's, in the limit of zero pressure. The minimum conductivity is Cahill's estimate of what vibrations alone would carry in the same solid fully disordered, at high temperature, and isn't the crystal's.", "An elastically stable crystal can still have unstable vibrations.", "The remaining notes are on the crystal's structure and ground state.", "The gap in r²SCAN is typically 20 to 30% too narrow, by our tests."], "structure": {"cell": {"a": 4.002, "c": 29.531}, "sites": [["Zn", "3a", 0, 0, 0], ["Zn", "3a", 0, 0, 0.2224], ["Zn", "3a", 0, 0, 0.4446], ["Se", "3a", 0, 0, 0.0833], ["Se", "3a", 0, 0, 0.3054], ["Se", "3a", 0, 0, 0.5279]], "relaxed_in": "r²SCAN", "starting_structure": "a calculated one from the Alexandria database"}, "values": {"bulk_modulus_GPa": 65.0, "shear_modulus_GPa": 29.7, "young_modulus_GPa": 77.4, "poisson_ratio": 0.3, "elastically_stable": true, "elastic_constants_GPa": {"C11": 108, "C12": 48.6, "C13": 36.9, "C33": 125, "C44": 25.1, "C14": 3.4}, "density_g_per_cm3": 5.27, "hydrostatic_bulk_modulus_GPa": 65.0, "bulk_modulus_bounds_GPa": [65.0, 65.0], "shear_modulus_bounds_GPa": [29.0, 30.5], "universal_anisotropy_index": 0.26, "bulk_over_shear_modulus": 2.19, "young_moduli_along_x_y_z_GPa": [81.3, 81.3, 107], "linear_compressibilities_along_x_y_z_per_TPa": [5.23, 5.23, 4.93], "longitudinal_sound_speed_km_per_s": 4.46, "transverse_sound_speed_km_per_s": 2.38, "mean_sound_speed_km_per_s": 2.65, "debye_temperature_K": 279, "minimum_lattice_thermal_conductivity_W_per_m_K": 0.64}, "measured": ["Measured on ZnSe (zincblende, F-43m): Debye temperature 271 K (calorimetric, low-temperature limit).", "Measured on ZnSe (F-43m): Debye temperature 278.5 K (from elastic constants, ultrasonic elastic constants at low temperature).", "Measured on ZnSe (F-43m): Debye temperature 273 K.", "Measured on ZnSe (F-43m): Poisson's ratio 0.306 (polycrystal, ultrasonic pulse-echo overlap).", "Measured on ZnSe (F-43m): Poisson's ratio 0.28 (polycrystal, CVD).", "Measured on ZnSe (zinc blende, F-43m): Poisson's ratio 0.28.", "Measured on ZnSe (F-43m): Young's modulus 70 GPa.", "Measured on ZnSe (F-43m): Young's modulus 70.3 GPa.", "Measured on ZnSe (F-43m): Young's modulus 69 GPa.", "Measured on ZnSe (F-43m): bulk modulus 64 GPa.", "Measured on ZnSe (zincblende, F-43m): bulk modulus 62 GPa (ultrasonic).", "Measured on ZnSe (zincblende, F-43m): density 5.27 g/cm³.", "Measured on ZnSe (F-43m): density 5.27 g/cm³ (300 K).", "Measured on ZnSe (cubic, F-43m): density 5.26 g/cm³.", "Measured on ZnSe (F-43m): longitudinal speed of sound 4.37 km/s.", "Measured on ZnSe (F-43m): longitudinal speed of sound 4.58 km/s.", "Measured on ZnSe (F-43m): shear modulus 29.1 GPa.", "Measured on ZnSe (F-43m): transverse speed of sound 2.46 km/s."], "ground_state": {"method": "r²SCAN", "program": "dft", "energy_above_hull_meV_per_atom": 0, "magnetic_order": "none"}, "run_times": {"this_property": ["r²SCAN relaxation in a fixed cell for the elastic constants, 4 runs (6 atoms, 147 k-points): from 35 s (3 steps) to 41 s (4 steps) on 4 vCPUs (Intel Xeon), summing to 2.5 min."]}}